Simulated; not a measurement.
{"fragment": "Cl", "formula": "Cl", "covered_by": "Si*, 8 in the cell, or 5.9 a nm²", "face": "Mo₃Si(110)", "about": "Part of a network of reactions for the thermal atomic layer deposition of Mo3Si on itself. The slab was cut from the crystal at rev-vdW-DF2's lattice (a = 4.891 Å), and is 6.7 Å thick, with its lowest 44% of atoms held and Si outermost. In rev-vdW-DF2 it had the lowest surface energy of 15 endings of 5 low-index faces that aren't polar, each in its smallest cell, at chemical potentials midway between those of the film's equilibria with its two neighbouring solids. In rev-vdW-DF2's tests of this slab with Cl, CO and an adatom, a finer k-mesh than the energies' moved an energy of adsorption by up to 0.008 eV (0.5%), a wider cell (where the site was the same) by 0.005 eV (0.3%), and more held layers by 0.05 eV (3.1%), where the percentages are of those energies' mean size.", "method": "Plane-wave PAW DFT in our DFT code. rev-vdW-DF2 made the structures and vibrations, from starts that learned potentials proposed, and r²SCAN+rVV10, optB88-vdW and RPBE are single points on those structures. optB88-vdW is close kin to rev-vdW-DF2, so their agreement shows little. RPBE has no dispersion, so it binds large fragments too weakly, to the slab and to each other. A star marks what is adsorbed. Energies are electronic, with no zero-point energy unless they say so. PET-MAD ran with D3 dispersion. The slab is Mo48Si24, with its lowest 32 atoms held, in a cell of 1.35 nm² by 22.5 Å, with a dipole correction. Its k-mesh is 2×2 shifted for structures and 3×3 shifted for energies, which are extrapolated from a Gaussian smearing of 0.2 eV. Each energy had a search for lower electronic states. rev-vdW-DF2's also tested for a magnet, and the other methods have spin only where it found one. In a bond or a structure the slab's atoms are marked (s) and the layer's (l), and z is from the slab's highest atom under the layer alone. Atoms count as bonded within 1.22 times the sum of their covalent radii plus 0.1 Å, and hollows of different stacking aren't told apart. Wavenumbers are with the slab held still, so by the reduced mass the stretch of a bond to one of its atoms is too low, by up to about half where that atom is much the lighter. The layer is held still too, so the stretch of a heavy atom's bond to one of its light atoms can be several times too low. The layer serves as the surface. Its atoms stay near their places in the lowest arrangement found in which all touch the slab, and none of the slab's moves by over about 1.8 Å. Each energy is taken against that layer alone. Whatever the equation names is added to the whole layer. Whether such a layer would form, or last at a process's temperature, isn't tested here.", "the_layer_alone_in_rev-vdW-DF2": {"copies_by_their_bonds": {"Si to 3 Mo and 2 Si": 8}, "contacts_of_bonding_length_between_copies": {"Si–Si": 8}}, "known_errors": ["Against 9 binding energies of H, O and small molecules on Ru, Rh and Ir, derived from measurements, the mean absolute error was 0.33 eV (29% of the mean size) in rev-vdW-DF2, 0.49 (43%) in r²SCAN+rVV10, 0.33 (29%) in optB88-vdW and 0.29 (25%) in RPBE. In rev-vdW-DF2, all of them were too strong. RPBE's error is mostly that of NH₃ and two alkanes, which it binds too weakly or not at all. In rev-vdW-DF2, 7 differences between them of over 0.2 eV (0.61 on average) were 25% off, and 100% had the right sign. So rev-vdW-DF2 missed our pass mark (0.2 eV and 25%, with differences under 50% off and 85% right in sign). Trends between faces are barely tested. No measured case had a halogen, a precursor or a large ligand, or was on Mo or a compound.", "That check is of clean faces. Among spectators only two values were checked, water's binding among O on Ru and CO's barrier to burning among O on Rh (with 0.44 of a layer, against the measured 0.5), and the mean absolute error was 0.18 eV (20% of the mean size) in rev-vdW-DF2, 0.33 (37%) in r²SCAN+rVV10, 0.18 (21%) in optB88-vdW and 0.27 (30%) in RPBE. These are too few for a pass.", "A lower arrangement may exist. A fragment that is no step's reactant has seldom had such a start.", "Of 161 random states and tops on covered faces, a search twice as long from another seed found one lower by over 0.1 eV for 29 (18%), by 1.12 eV at most, and only a higher one for 25. It found one for 1 of the 2 that had none.", "In 14 random cases with no spin in the narrower cells, VASP's r²SCAN+rVV10 gave the saddles' heights over their two ends within 0.008 eV of this program's on average (1.0% of their mean size), and 0.04 eV at worst."], "search": "The learned potential PET-MAD relaxed 32 starts. Another learned potential relaxed the lowest again, with more starts. DFT relaxed 6 of the proposed structures.", "reaction": "Cl(g) → Cl*", "its_energy_eV": {"covered": {"rev-vdW-DF2": -2.92, "r²SCAN+rVV10": -2.85, "optB88-vdW": -3.0, "RPBE": -2.6, "range": "0.40 eV, 14% of their mean size (0.15 eV without RPBE)", "signs": "agree"}, "clean": {"rev-vdW-DF2": -3.34, "r²SCAN+rVV10": -3.35, "optB88-vdW": -3.31, "RPBE": -2.87}}, "rise_from_the_clean_face_eV": {"rev-vdW-DF2": 0.43, "r²SCAN+rVV10": 0.5, "optB88-vdW": 0.31, "RPBE": 0.27, "range": "0.23 eV, 61% of their mean size (0.19 eV without RPBE)", "signs": "agree"}, "in_rev-vdW-DF2": {"bonded": "Cl to 1 Si", "bonded_on_the_clean_face": "Cl to 1 Mo and 1 Si", "bonds_to_the_slab_Å": {"Cl1–Si(l)": [2.12]}, "bader_charge_e": -0.73, "work_function_eV": {"the_layer_alone": 4.85, "with_it": 5.13}, "structure_Å": "Cl1 0.00 0.00 3.32; Si(l) -0.38 -0.55 1.31"}, "run_times": ["a search for a fragment's layers with the learned potential PET-MAD (104 atoms): 2,033 s on 16 vCPUs (AMD EPYC).", "anneals by molecular dynamics, and relaxations with a learned potential, and not DFT (80 atoms): 95 s on one shared H100.", "relaxations with a learned potential, and not DFT, 2 runs (80 to 81 atoms): 2 to 7 s each on one shared H100.", "rev-vdW-DF2 relaxation of a slab in our DFT code, 11 runs (80 to 81 atoms): 58 to 534 s each on 16 vCPUs (AMD EPYC, Intel Xeon).", "rev-vdW-DF2 single point on a slab in our DFT code, with a search for lower electronic states, 4 runs (80 to 81 atoms): 61 to 567 s each on 16 vCPUs (AMD EPYC, Intel Xeon).", "a search for a fragment's poses with the learned potential PET-MAD (81 atoms): 80 s on 16 vCPUs (AMD EPYC).", "r²SCAN+rVV10 single point on a slab in our DFT code, with a search for lower electronic states, 2 runs (80 to 81 atoms): 133 to 294 s each on 16 vCPUs (AMD EPYC, Intel Xeon).", "optB88-vdW single point on a slab in our DFT code, with a search for lower electronic states, 2 runs (80 to 81 atoms): 55 to 74 s each on 16 vCPUs (AMD EPYC, Intel Xeon).", "RPBE single point on a slab in our DFT code, with a search for lower electronic states, 2 runs (80 to 81 atoms): 43 to 52 s each on 16 vCPUs (AMD EPYC, Intel Xeon).", "rev-vdW-DF2 force constants of an adsorbate by finite differences in our DFT code (81 atoms): 87 s on 16 vCPUs (AMD EPYC)."]}